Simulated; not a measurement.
{"formula": "GdFe3(BO3)4", "space_group": "R32", "property": "relaxed structure and ground state", "method": {"name": "PBE", "program": "VASP 6.6.1", "in_general": "The crystal is relaxed with density functional theory in VASP, a plane-wave PAW code, using PBE, a GGA functional, with spin. DFT starts from a learned potential's guess (PET-MAD or PET-OMat) where that lies near the starting structure, and from the starting structure too where the guess goes far. A few collinear magnetic orders are tried wherever a moment survives, and the relaxation keeps the starting symmetry unless such an order lowers it. All this is at 0 K, for perfectly ordered crystals, without zero-point energy, spin–orbit coupling, a Hubbard U or long-range dispersion forces. VASP gives the energies, forces and stresses, and our own optimiser moves the atoms and the cell, with the stress corrected for the finite cutoff."}, "values": {"volume_Å3_per_atom": 10.31, "density_g_per_cm3": 4.51, "formation_energy_eV_per_atom": -2.082, "band_gap_eV": 1.02, "least_direct_gap_eV": 1.06, "magnetic_order": "antiferromagnetic", "net_spin_moment_μB_per_formula_unit": 0.0, "largest_atomic_spin_moment_μB": 6.82}, "structure": {"cell": {"a": 9.638, "c": 7.692}, "sites": [["Gd", "3a", 0, 0, 0], ["Fe", "9d", 0.548, 0, 0], ["B", "3b", 0, 0, 0.5], ["B", "9e", 0.4497, 0, 0.5], ["O", "9e", 0.5932, 0, 0.5], ["O", "9e", 0.8563, 0, 0.5], ["O", "18f", 0.0229, 0.2104, 0.1825]], "relaxed_in": "PBE", "starting_structure": "a measured one from the Crystallography Open Database", "before_relaxation": {"space_group": "R32", "cell": {"a": 9.52, "c": 7.544}, "sites": [["Gd", "3a", 0, 0, 0], ["Fe", "9d", 0.5499, 0, 0], ["B", "3b", 0, 0, 0.5], ["B", "9e", 0.4474, 0, 0.5], ["O", "9e", 0.5913, 0, 0.5], ["O", "9e", 0.8558, 0, 0.5], ["O", "18f", 0.0254, 0.2125, 0.1824]]}}, "measured": ["Measured at 297 K: a = 9.520 Å and c = 7.544 Å (Klimin et al., Acta Crystallographica B, 2005; COD 2100206). The relaxed volume is 4.5% larger. In the measured cell, the relaxed fractional coordinates put every atom within 0.03 Å of its measured place."], "notes_on_the_results": {"notes": ["Relaxed GdFe₃(BO₃)₄: space group R32, 20 atoms in the primitive cell, 10.31 Å³ per atom, 4.51 g/cm³", "Neighbours: Gd has 6 O at 2.38 Å [distorted GdO₆ trigonal prism; 6 more O at 3.19 Å]. Fe has 6 O (2 at 1.99, 2 at 2.05 and 2 at 2.06 Å) [FeO₆ octahedron, angles 76 to 102°]. B1 and B2 have 3 O at 1.38 to 1.39 Å. O1 and O2 have 1 B at 1.38 to 1.39 Å and 2 Fe at 2.05 to 2.06 Å. O3 has 1 B at 1.38 Å, 1 Fe at 1.99 Å (B–O–Fe 131°) and 1 Gd at 2.38 Å. The shortest Fe–Fe distance is 3.24 Å and Gd–Fe 3.81 Å.", "Formation energy: −2.082 eV per atom, from hcp Gd (space group P6_3/mmc, antiferromagnetic in PBE, unlike the real metal), ferromagnetic bcc Fe (space group Im-3m), α-rhombohedral B (space group R-3m) and O₂ molecules.", "Magnetism: antiferromagnetic, with no net moment. Fe spins are opposed in all of the Fe–Fe pairs at 3.24 Å and in all at 4.41 Å. Gd spins are opposed in all of the Gd–Gd pairs at 6.13 Å and in none at 7.57 Å. The spins form alternating (001) layers, 2.6 Å apart. The moments within atomic spheres, whose radii are about 0.4 of each atom's shortest bond and so grow with it, are Gd ±6.82, Fe ±3.79, O3 ±0.07 μB.", "This is the lowest state found from ten collinear starts. On the structure relaxed from parallel spins, rougher runs with fewer k-points give the states these energies in meV per Gd or Fe atom, by the share of pairs that are opposed: this order (all of Fe–Fe at 3.23 Å, all at 4.43 Å and all of Fe–Gd at 3.82 Å), −65; all of Fe–Fe at 3.23 Å, all at 4.43 Å and none of Fe–Gd at 3.82 Å, −62; all of Fe–Fe at 3.23 Å, 1/3 at 4.43 Å and 2/3 of Fe–Gd at 3.82 Å, −59; Fe opposed to Gd (none of Fe–Fe at 3.23 Å, none at 4.43 Å and all of Fe–Gd at 3.82 Å), −4.0; parallel, 0. With each relaxed and with the full k-points, this state lies 64 meV per Gd or Fe atom below parallel spins. The list leaves out further states, from −51 up.", "Band gap (PBE): 1.02 eV, indirect. The least direct gap is 1.06 eV. That is in the zone of the magnetic cell, which is twice as large as the crystal's primitive cell and folds its bands."]}, "run_times": {"this_calculation": ["VASP, PBE single point, 15 runs (spin-polarised): from 4.9 min (20 atoms, 54 k-points, light settings) to 47 min (40 atoms, 50 k-points) on 32 vCPUs, summing to 4.5 h.", "The learned potential PET-OMat, finite-difference Hessian to precondition DFT's relaxation, 2 runs: 10 s (20 atoms) and 10 s (40 atoms) on 4 vCPUs (AMD EPYC).", "VASP, PBE relaxation, 2 runs (spin-polarised): 16 min (20 atoms, 54 k-points, 3 steps) and 35 min (40 atoms, 3×3×3 k-mesh, 4 steps) on 32 vCPUs.", "VASP, PBE single point with band energies (40 atoms, 50 k-points, bands at 79 k-points, spin-polarised): 86 min on 32 vCPUs (AMD EPYC).", "Together these used 216 vCPU-hours."]}}